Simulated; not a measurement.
{"material": "amorphous Ge₈As₅Se₇₁S₁₆", "family": "infrared chalcogenide glasses", "design": {"base": "Se", "second": "As", "second_percent": 5, "third": "S", "third_percent": 16, "fourth": "Ge", "fourth_percent": 8}, "nominal_atomic_percent": {"As": 5.0, "Ge": 8.0, "S": 16.0, "Se": 71.0}, "method": "One cell of this glass, which learned potentials quenched from the melt and DFT then relaxed. One cell's values scatter about the glass's. The melts were cooled under a load, which was chosen to bring six trial glasses near their measured densities. So fast a quench leaves more disorder than a real glass has, and the composition may really crystallise or unmix. VASP then calculated the cells in r²SCAN+rVV10 at one k-point, without spin. A cell counts as relaxed if no force is over 0.15 eV/Å. A learned potential proposes how the ions follow a strain or a field, and directions in which it slides are pinned. That can leave one cell's modulus a fifth too high. The moduli are Voigt's averages, an upper bound. Neighbours are counted within 0.4 Å of the sum of their covalent radii but not across four-membered rings, and their means are over the atoms. The mean bond length averages each kind of bond's median. The formation energy is from the elements' crystals and molecules, whose runs had their own cutoff and k-meshes, with no correction. The electrons' responses are plain r²SCAN's. The spectrum is of independent electrons on a finer mesh, with the empty bands raised by HSE06's shift. Tauc's line is fitted where α is 100,000 to 400,000 per cm. The index is at 1550 nm, from that spectrum alone. The index leaves out the defects' absorption, below the Tauc gap or under 0.25 eV in r²SCAN. A nearly gapless cell's index can be a fifth from the others'.", "check_against_measurements": {"summary": "Against measurements on chalcogenide films and glasses, this method's mean error, and its root-mean-square error in a change, were: density 3% low and 4% (32 cases, and 1 with no value); Young's modulus 14% low and 20% (32 cases); index 7% high and 11% (18 cases); dielectric constant κ 4% high and 24% (8 cases, and 2 with no value); Tauc gap 22% low and 29% (27 cases). Over amorphous materials of all sorts, they were 1% high and 2% for 50 bond lengths, and 1% high and 13% for 53 coordination numbers. Between like materials the Tauc gap did no better than predicting no change. There were too few cases to judge dielectric constant κ. No formation energy or thermal conductivity was compared.", "properties": {"density": {"bar": "met", "least_change_taken_as_resolved": "10%"}, "Young's modulus": {"bar": "missed, with an error in a change of 20%, against a bar of 13% and 44% for predicting no change", "least_change_taken_as_resolved": "22%"}, "refractive index": {"bar": "missed, with an error in a change of 11%, against a bar of 3.5% and 22% for predicting no change", "least_change_taken_as_resolved": "13%"}, "mean bond length": {"bar": "missed, with an error in a change of 2.7% among films, against a bar of 2% and 22% for predicting no change", "least_change_taken_as_resolved": "4%"}, "mean coordination number": {"bar": "missed, with an error in a change of 13% (15% among films), against a bar of 10% and 69% for predicting no change", "least_change_taken_as_resolved": "17%"}}, "failed": {"Tauc gap, between like materials": "an error in a change of 29%, against a bar of 9% and 24% for predicting no change"}}, "atoms_in_the_cell": {"As": 6, "Ge": 8, "S": 16, "Se": 72}, "density_g_per_cm3": 3.866, "youngs_modulus_gpa": 11.55, "mean_coordination": 2.216, "mean_bond_length_angstrom": 2.332, "formation_energy_ev_per_atom": -0.006, "bulk_modulus_gpa": 8.4, "shear_modulus_gpa": 4.544, "failures": [], "structure_from_the_learned_potential": {"cubic_cell_side_angstrom": 14.559, "positions_angstrom": {"As": [[14.139, 10.461, 13.172], [4.65, 3.527, 6.544], [3.036, 1.074, 10.858], [3.186, 12.736, 14.005], [10.355, 1.023, 4.716], [1.596, 10.505, 1.647]], "Ge": [[13.126, 0.274, 8.049], [0.47, 3.058, 9.269], [11.17, 12.326, 9.563], [4.13, 14.252, 2.48], [11.321, 13.813, 1.673], [1.714, 4.323, 6.278], [1.619, 3.61, 12.601], [10.751, 12.103, 13.2]], "S": [[8.462, 2.505, 13.761], [0.477, 4.435, 14.383], [2.195, 8.623, 2.715], [3.801, 4.186, 12.886], [8.931, 5.603, 1.651], [11.067, 5.014, 8.178], [11.741, 2.373, 5.88], [10.698, 8.113, 0.897], [3.241, 5.596, 1.592], [3.347, 5.166, 7.501], [5.019, 6.519, 1.354], [5.567, 6.667, 5.782], [2.162, 1.67, 8.84], [0.158, 8.472, 12.226], [5.481, 0.092, 7.939], [14.406, 4.183, 7.451]], "Se": [[0.588, 13.918, 2.327], [8.005, 4.45, 12.824], [6.484, 0.752, 6.118], [9.155, 10.904, 3.31], [1.28, 8.264, 7.115], [8.331, 10.314, 8.329], [10.709, 10.187, 8.658], [5.034, 7.194, 13.762], [12.58, 7.248, 6.014], [8.044, 9.608, 11.337], [4.778, 8.277, 10.226], [2.25, 0.918, 1.664], [8.004, 2.6, 6.678], [12.407, 13.563, 14.122], [4.649, 9.85, 6.814], [7.09, 7.772, 10.252], [13.382, 5.401, 4.564], [2.428, 10.073, 6.122], [11.79, 2.798, 14.425], [1.258, 1.286, 12.472], [9.76, 13.124, 11.283], [12.473, 12.078, 2.875], [5.859, 9.403, 3.411], [1.096, 5.724, 4.428], [5.786, 1.339, 2.939], [5.998, 3.014, 10.149], [7.938, 12.352, 7.356], [4.418, 4.609, 10.79], [13.047, 1.866, 9.789], [8.862, 11.821, 0.112], [6.572, 1.37, 13.778], [3.431, 12.834, 4.303], [1.628, 7.078, 1.211], [10.787, 5.038, 2.654], [11.781, 10.086, 12.539], [10.383, 7.317, 5.545], [13.574, 1.117, 5.867], [14.082, 2.742, 0.772], [8.726, 2.846, 4.489], [4.703, 10.339, 9.115], [2.798, 2.385, 5.476], [8.899, 7.79, 2.147], [13.44, 12.226, 10.315], [8.138, 8.912, 13.578], [1.244, 13.693, 4.564], [7.077, 7.842, 4.788], [12.001, 6.036, 12.887], [4.531, 12.728, 12.005], [8.099, 4.037, 10.53], [11.931, 6.705, 9.295], [9.023, 13.938, 1.172], [2.73, 10.344, 14.067], [1.496, 9.3, 10.684], [12.098, 3.71, 12.371], [5.106, 12.782, 0.886], [2.791, 13.258, 10.512], [11.643, 1.378, 2.695], [10.57, 6.747, 11.232], [0.846, 4.847, 10.745], [0.003, 12.982, 8.375], [7.097, 13.734, 9.138], [5.326, 4.783, 4.567], [0.097, 9.392, 8.764], [6.945, 11.361, 4.03], [9.291, 5.787, 7.22], [10.901, 14.025, 7.925], [10.332, 10.689, 5.315], [5.327, 2.418, 0.895], [5.859, 9.325, 14.117], [13.973, 9.708, 0.892], [11.837, 12.533, 5.087], [12.182, 6.981, 2.076]]}}, "structure_relaxed_by_dft": {"cubic_cell_side_angstrom": 14.589, "positions_angstrom": {"As": [[14.332, 10.45, 13.268], [4.576, 3.697, 6.586], [3.171, 1.146, 10.835], [3.298, 12.613, 14.011], [10.422, 1.076, 4.85], [1.882, 10.47, 1.579]], "Ge": [[13.225, 0.478, 8.063], [0.645, 3.223, 9.243], [11.308, 12.673, 9.752], [4.111, 14.147, 2.521], [11.284, 13.857, 1.893], [1.703, 4.696, 6.234], [1.719, 3.698, 12.619], [10.905, 12.124, 13.382]], "S": [[8.531, 2.343, 13.877], [0.411, 4.406, 14.35], [2.353, 8.527, 2.595], [3.915, 4.266, 12.862], [9.206, 5.969, 1.403], [11.239, 4.969, 8.47], [11.738, 2.559, 5.925], [11.161, 8.388, 0.843], [3.26, 5.475, 1.395], [3.421, 5.57, 7.32], [5.062, 6.314, 1.207], [6.607, 6.28, 5.646], [2.341, 1.829, 8.789], [0.199, 8.412, 12.351], [5.355, 0.097, 8.073], [14.498, 4.41, 7.501]], "Se": [[0.562, 13.841, 2.451], [8.1, 4.329, 13.043], [6.154, 0.848, 6.165], [8.081, 11.755, 3.943], [0.542, 8.311, 7.23], [8.522, 10.667, 8.382], [10.878, 10.619, 8.6], [5.206, 7.119, 13.674], [12.291, 6.643, 5.523], [8.11, 9.675, 11.317], [4.69, 8.483, 10.384], [2.224, 0.697, 1.604], [7.842, 2.553, 6.77], [12.524, 13.532, 14.456], [4.114, 9.42, 6.899], [6.976, 7.991, 10.135], [13.497, 4.94, 4.177], [1.945, 9.863, 6.161], [11.952, 2.463, 13.895], [1.377, 1.373, 12.436], [9.863, 13.245, 11.541], [12.371, 12.102, 3.093], [5.37, 9.338, 3.71], [0.921, 6.074, 4.452], [5.739, 1.267, 2.846], [6.128, 3.068, 10.208], [7.994, 12.679, 7.352], [4.472, 4.626, 10.709], [13.298, 2.015, 9.845], [9.094, 11.62, 0.291], [6.637, 1.187, 13.759], [3.4, 12.896, 4.472], [1.68, 7.046, 1.087], [11.096, 5.072, 2.011], [11.983, 10.193, 12.559], [10.071, 6.422, 5.367], [13.58, 1.331, 5.865], [14.087, 2.676, 0.641], [8.627, 2.695, 4.591], [4.389, 10.381, 9.041], [2.694, 2.697, 5.428], [9.46, 8.03, 2.227], [13.605, 12.642, 10.433], [8.393, 8.722, 13.462], [1.24, 13.848, 4.694], [7.018, 7.7, 4.032], [11.96, 6.139, 12.989], [4.63, 12.756, 11.989], [8.19, 4.12, 10.716], [11.793, 6.915, 9.374], [9.024, 13.78, 1.254], [2.894, 10.214, 13.983], [1.414, 9.266, 10.733], [12.364, 3.91, 12.226], [5.115, 12.587, 1.004], [2.87, 13.339, 10.546], [11.422, 1.508, 2.674], [10.5, 6.881, 11.348], [1.023, 4.991, 10.752], [14.525, 13.096, 8.315], [7.145, 14.002, 9.166], [5.536, 4.64, 4.557], [14.418, 9.643, 9.01], [6.201, 11.041, 5.145], [9.342, 5.262, 7.493], [10.936, 14.452, 8.219], [9.794, 10.286, 4.735], [5.264, 2.224, 0.735], [6.216, 9.13, 14.275], [14.177, 9.856, 1.01], [11.448, 11.836, 5.247], [12.613, 6.976, 1.656]]}}, "run_times": ["melt and quench on a learned NEP in LAMMPS, and an anneal on PET-MAD-S 1.6, 6 runs (98 to 102 atoms): 824 to 1,818 s each on 4 vCPUs (AMD EPYC).", "r²SCAN+rVV10 relaxation in VASP, 6 runs (98 to 102 atoms): 648 to 2,774 s each on 16 vCPUs (AMD EPYC, Intel Xeon).", "r²SCAN response to a field in VASP, 4 runs (98 to 102 atoms): 1,253 to 2,149 s each on 16 vCPUs (AMD EPYC, Intel Xeon).", "r²SCAN+rVV10 force constants in VASP, 4 runs (98 to 102 atoms): 404 to 1,145 s each on 16 vCPUs (AMD EPYC, Intel Xeon).", "r²SCAN+rVV10 elastic constants in VASP, 6 runs (98 to 102 atoms): 944 to 1,758 s each on 16 vCPUs (AMD EPYC, Intel Xeon).", "HSE06 levels in VASP, 4 runs (98 to 102 atoms): 226 to 284 s each on 16 vCPUs (AMD EPYC).", "r²SCAN optical spectrum in VASP, 4 runs (98 to 102 atoms): 528 to 1,400 s each on 16 vCPUs (AMD EPYC)."]}